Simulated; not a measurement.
{"formula": "RbLiOs2O8", "space_group": "C2/m", "property": "Bader charges", "method": {"name": "r²SCAN, with Bader's analysis of the density", "program": "our DFT code", "known_error": "In our tests on over 100 crystals, our DFT code's and VASP's mean charges of an element differed by 0.01 e in the median, and by about 0.3 e at most, in perchlorates, where our DFT code's match a calculation with all the electrons."}, "notes": ["Sites are numbered by element in the order of the structure's list, and are given only where an element's atoms differ by 0.05 e or more.", "A Bader charge is not an oxidation state: in a salt it's usually smaller, and in an alloy it also counts how the atoms share the space.", "Our own script averages the atoms' charges, and gives any maximum of the density on a bond between two like atoms of a non-metal or metalloid to those atoms.", "The values leave out spin–orbit coupling.", "The remaining notes are on the crystal's structure and ground state.", "r²SCAN can choose the wrong magnetic order, or give one to a crystal that really has none."], "caution": "The crystal's structure or ground state is in some doubt; see the notes after the results.", "structure": {"cell": {"a": 8.362, "b": 5.954, "c": 8.169, "beta": 95.99}, "sites": [["Rb", "2a", 0, 0, 0], ["Li", "2c", 0, 0, 0.5], ["Os", "4i", 0.3856, 0, 0.7033], ["O", "4i", 0.2455, 0, 0.5319], ["O", "4i", 0.3264, 0, 0.9015], ["O", "8j", 0.0084, 0.2489, 0.309]], "relaxed_in": "r²SCAN", "starting_structure": "a calculated one from the Alexandria database"}, "values": {"mean_charges_e": {"Rb": 0.91, "Li": 0.92, "Os": 2.59, "O": -0.88}, "charges_of_unlike_sites_e": {"O1": -0.85, "O2": -0.87, "O3": -0.9}, "mean_basin_volumes_Å3": {"Rb": 26.1, "Li": 3.1, "Os": 13.5, "O": 17.4}}, "ground_state": {"method": "r²SCAN", "program": "our DFT code", "energy_above_hull_meV_per_atom": 35, "magnetic_order": "antiferromagnetic"}, "notes_on_the_results": {"notes": ["The basins leave out 3% of the cell, where the density is under 0.001 electrons per bohr³.", "The remaining notes are on the crystal's structure and ground state.", "In r²SCAN, a gap as narrow as this crystal's is often half the real one, or less."]}, "run_times": {"this_property": ["Our DFT code, r²SCAN single point with Bader charges (24 atoms, 120 k-points, spin-polarised): 42 s on 16 vCPUs (Intel Xeon)."]}}